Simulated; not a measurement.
{"formula": "Nb2VO6", "space_group": "P4_2/mnm", "property": "lattice thermal conductivity", "of": {"temperature_K": 300}, "method": {"name": "harmonic phonons by finite displacements in r²SCAN+U", "program": "Our DFT code for the forces and phonopy 4.13 for the interpolation, with our own scripts for the force constants and sums", "known_error": "In our tests of r²SCAN, 11 of 136 crystals with a measured structure had an imaginary mode, and in 7 crystals whose lowest mode was at 20i to 73i cm⁻¹, VASP's lay within 9 cm⁻¹ of it."}, "notes": ["Its magnetic state has less symmetry than its space group, as has any distortion that comes with it, which can split modes, and where it makes two kinds of one named point, the softer is listed.", "The remaining notes are on the crystal's structure and ground state.", "In our tests on oxides, the gap in r²SCAN with a U missed measured ones by 0.5 eV on average, and was about as often too wide as too narrow.", "r²SCAN+U can choose the wrong magnetic order, or give one to a crystal that really has none."], "caution": "Some of these results are doubtful; see the notes after them.", "structure": {"cell": {"a": 4.778, "c": 9.104}, "sites": [["Nb", "4e", 0, 0, 0.3302], ["V", "2a", 0, 0, 0], ["O", "4f", 0.3111, 0.3111, 0], ["O", "8j", 0.2966, 0.2966, 0.3259]], "relaxed_in": "r²SCAN+U (U = 1 eV on V)", "starting_structure": "a guess, made by putting other elements into another crystal's structure, and relaxing or resizing it with learned potentials"}, "values": {"conductivity_W_per_m_K": null}, "ground_state": {"method": "r²SCAN+U", "program": "our DFT code", "energy_above_hull_meV_per_atom": 0, "magnetic_order": "antiferromagnetic"}, "notes_on_the_results": {"notes": ["No conductivity was calculated, since the Boltzmann equation needs every phonon to be real.", "There are imaginary modes at 8 of the 8 wavevectors that were calculated. The lowest calculated mode is 68i cm⁻¹ at M. It has 100% of its kinetic energy on Nb, and moves the atoms mostly perpendicular to c. Nb moves furthest. So the crystal would distort at 0 K, unless zero-point motion prevents it. Heat can make such a structure stable, which harmonic phonons can't show."]}, "run_times": {"this_property": ["Our DFT code, r²SCAN+U single point, 132 runs (spin-polarised): from 66 s (36 atoms, 144 k-points) to 9.1 min (72 atoms, 72 k-points) on 16 vCPUs, summing to 6.4 h.", "Our DFT code, PBEsol+U single point, 4 runs (36 atoms, 24 k-points, spin-polarised): 34 to 53 s each on 4 vCPUs (AMD EPYC), summing to 2.9 min.", "Our DFT code, PBEsol+U single point, 2 runs (36 atoms, spin-polarised): 29 s (90 k-points) and 32 s (96 k-points) on 16 vCPUs (AMD EPYC).", "Our DFT code, PBEsol+U search for the lowest filling of the orbitals (36 atoms, 12 k-points, spin-polarised, light settings): 25 s on 4 vCPUs (AMD EPYC).", "Our DFT code, PBEsol+U relaxation (36 atoms, 54 k-points, spin-polarised, 7 steps): 40 s on 16 vCPUs (AMD EPYC).", "Our DFT code, PBEsol+U single point with band energies, 2 runs (36 atoms, 90 k-points, spin-polarised): 35 s (bands at 11 k-points) and 66 s (bands at 63 k-points) on 16 vCPUs (AMD EPYC).", "Our DFT code, PBEsol+U DFPT permittivity and Born charges with their ground state (36 atoms, 90 k-points, 360-point k-mesh for the field's response in a reduced basis, spin-polarised): 12 min on 32 vCPUs (AMD EPYC).", "phonopy, phonon spectrum and thermal properties from given force constants (18 atoms): 4 s on 4 vCPUs (AMD EPYC).", "phonopy, phonon density of states from given force constants (18 atoms): 2 s on 4 vCPUs (AMD EPYC).", "Together these used 110 vCPU-hours."]}}